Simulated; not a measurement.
{"formula": "BiCuO2", "space_group": "P2_1/m", "property": "band gap", "method": {"name": "HSE06, without phonons or spin–orbit coupling, but for the values that name the coupling", "program": "dft", "known_error": "In our tests on 80 compounds of Cu or Ag, HSE06 missed the measured gap by 0.35 eV on average, and was usually too narrow."}, "notes": ["HSE06's band edges were sought on its k-mesh, at points where the ground state's bands lie at or near their edges, and where its own levels pointed to a narrower gap. So a place that symmetry doesn't fix is usually taken from those bands, and is only rough.", "The change that spin–orbit coupling makes to the gap is from HSE06 made self-consistent with it.", "Coordinates of k are in the reciprocal axes of the conventional cell.", "The remaining notes are on the crystal's structure and ground state.", "r²SCAN binds monovalent Cu in oxides too weakly against divalent Cu and the metal, by about 0.1 eV for each Cu atom in our test against measurement. So it makes Cu₂O unstable against CuO and Cu, though the real one is stable."], "caution": "The crystal's structure or ground state is in some doubt; see the notes after the results.", "values": {"band_gap_eV": 1.83, "gap_type": "indirect", "valence_top_at": "near k = (0.5, 0.35, −0.5)", "conduction_bottom_at": "zone-boundary point k = (0.5, 0, 0)", "least_direct_gap_eV": 2.22, "least_direct_gap_at": "zone-boundary point k = (0.5, 0, 0)", "band_gap_with_spin_orbit_eV": 1.75, "least_direct_gap_with_spin_orbit_eV": 2.14}, "structure": {"cell": {"a": 6.019, "b": 3.559, "c": 6.624, "beta": 117.71}, "sites": [["Bi", "2e", 0.0864, 0.25, 0.2723], ["Cu", "2e", 0.4667, 0.25, 0.8393], ["O", "2e", 0.1248, 0.25, 0.6964], ["O", "2e", 0.7994, 0.25, 0.9205]], "relaxed_in": "r²SCAN+rVV10", "starting_structure": "a calculated one from the Materials Project"}, "ground_state": {"method": "r²SCAN+rVV10", "program": "dft", "energy_above_hull_meV_per_atom": 63, "band_gap_eV": 0.98, "band_gap_with_spin_orbit_eV": 0.91, "magnetic_order": "none"}, "notes_on_the_results": {"notes": ["The remaining notes are on the crystal's structure and ground state.", "Learned potentials relaxed some other structures of this formula and put them higher, and DFT didn't calculate them, so one may still be lower."]}, "run_times": {"this_property": ["HSE06 single point with band energies, 2 runs (8 atoms, bands at 2 k-points): 7 s (45 k-points) and 21 s (128 k-points) on 16 vCPUs (AMD EPYC).", "HSE06+SOC single point with band energies (8 atoms, 45 k-points, bands at 2 k-points): 61 s on 16 vCPUs (AMD EPYC).", "Together these used 24 vCPU-minutes."]}}